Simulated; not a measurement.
{"series": "Al(CH3)3* + Ti(CH3)Cl3* → Al(CH3)3Cl* + Ti(CH3)Cl2*, on the clean faces of conductors", "what_changes": "the face", "about": "These values are gathered from the members' own records, and the series may have further members that aren't given here. A pair of members is compared in the methods that have both. The methods disagree on it if two put it in opposite orders, each by more than any stated margin, and it's otherwise too close to tell if one is within that margin. Signs are counted likewise. A percentage is null where the mean size is within the margin. Agreement between methods doesn't show that they're right.", "quantities": [{"quantity": "the reaction's energy, in eV", "methods_and_checks": ["Plane-wave PAW DFT. rev-vdW-DF2 made the structures and vibrations, from starts that learned potentials proposed, and r²SCAN+rVV10, optB88-vdW and RPBE are single points on those structures. optB88-vdW is close kin to rev-vdW-DF2, so their agreement shows little, and RPBE has no dispersion, so it binds large fragments too weakly. A star marks what is adsorbed. Each fragment is alone in its cell on a clean face, where a film that grows is crowded and rough. Energies are electronic, with no zero-point energy unless they say so. Against 9 binding energies of H, O and small molecules on Ru, Rh and Ir, derived from measurements, the mean absolute error was 0.33 eV (29% of the mean size) in rev-vdW-DF2, 0.49 (43%) in r²SCAN+rVV10, 0.33 (29%) in optB88-vdW and 0.29 (25%) in RPBE. In rev-vdW-DF2, all of them were too strong. RPBE's error is mostly that of NH₃ and two alkanes, which it binds too weakly or not at all. In rev-vdW-DF2, 7 differences between them of over 0.2 eV (0.61 on average) were 25% off, and 100% had the right sign. So rev-vdW-DF2 missed our pass mark (0.2 eV and 25%, with differences under 50% off and 85% right in sign). Trends between faces are barely tested. No measured case had a halogen, a precursor or a large ligand, or was on Mo or a compound. In all 26 whole reactions that were checked against tabulated enthalpies (of metal halides, carbonyls and RuO₄), all four methods put the way from the gaseous precursor to the film too far uphill, by a mean 1.6 to 1.9 eV a molecule (47% to 57% of the mean size). Their spread doesn't show this error, and how it's shared among the steps is unknown."], "members": [{"member": "Al₃Ti(110)", "note": "Ti(CH3)Cl2* has a moment in r²SCAN+rVV10 that differs from rev-vdW-DF2's by over 2 μB, so that energy may include the slab's own magnetism.", "rev-vdW-DF2": 0.66, "r²SCAN+rVV10": 0.67, "optB88-vdW": 0.53, "RPBE": 0.27}, {"member": "γ-TiAl(110)", "note": "Ti(CH3)Cl2* has a moment, but r²SCAN+rVV10 would make the whole slab a magnet. So that method ran without spin, and its energy includes rev-vdW-DF2's change with spin, of -0.01 eV. Ti(CH3)Cl2* has a moment in RPBE that differs from rev-vdW-DF2's by over 2 μB, so that energy may include the slab's own magnetism.", "rev-vdW-DF2": 0.7, "r²SCAN+rVV10": 0.88, "optB88-vdW": 0.58, "RPBE": 0.28}], "agreement": {"margin": 0.05, "all methods but RPBE": {"on_each_member's_sign": {"agree": 2, "disagree": 0}, "on_each_pair's_order": {"agree": 0, "disagree": 0, "too_close_to_tell": 1}}, "all methods": {"on_each_member's_sign": {"agree": 2, "disagree": 0}, "on_each_pair's_order": {"agree": 0, "disagree": 0, "too_close_to_tell": 1}}, "r²SCAN+rVV10 against rev-vdW-DF2": {"on_each_member's_sign": {"agree": 2, "disagree": 0}, "on_each_pair's_order": {"agree": 0, "disagree": 0, "too_close_to_tell": 1}, "mean_difference": 0.095, "mean_absolute_difference_as_percent_of_the_mean_size": 14.0, "mean_absolute_difference_in_changes_between_members_as_percent_of_their_mean_size": null}, "optB88-vdW against rev-vdW-DF2": {"on_each_member's_sign": {"agree": 2, "disagree": 0}, "on_each_pair's_order": {"agree": 0, "disagree": 0, "too_close_to_tell": 1}, "mean_difference": -0.125, "mean_absolute_difference_as_percent_of_the_mean_size": 18.4, "mean_absolute_difference_in_changes_between_members_as_percent_of_their_mean_size": null}, "RPBE against rev-vdW-DF2": {"on_each_member's_sign": {"agree": 2, "disagree": 0}, "on_each_pair's_order": {"agree": 0, "disagree": 0, "too_close_to_tell": 1}, "mean_difference": -0.405, "mean_absolute_difference_as_percent_of_the_mean_size": 59.6, "mean_absolute_difference_in_changes_between_members_as_percent_of_their_mean_size": null}}}, {"quantity": "the barrier, as the rise from the reactants to the highest of them, the top and the products, in eV", "methods_and_checks": ["Plane-wave PAW DFT. rev-vdW-DF2 made the structures and vibrations, from starts that learned potentials proposed, and r²SCAN+rVV10, optB88-vdW and RPBE are single points on those structures. optB88-vdW is close kin to rev-vdW-DF2, so their agreement shows little, and RPBE has no dispersion, so it binds large fragments too weakly. A star marks what is adsorbed. Each fragment is alone in its cell on a clean face, where a film that grows is crowded and rough. Energies are electronic, with no zero-point energy unless they say so. Against 15 barriers of small molecules on Ru, Rh, Ir and NiAl, derived from measurements (three are those of functionals that match molecular beams, one of them RPBE), the mean absolute error was 0.41 eV (46% of the mean size) in rev-vdW-DF2, 0.50 (55%) in r²SCAN+rVV10, 0.35 (39%) in optB88-vdW and 0.16 (18%) in RPBE. On average rev-vdW-DF2 put the 7 from the gas 0.56 eV (77%) too low, the 5 splittings on the surface 0.29 eV (31%) too low and the 3 recombinations 0.28 eV (22%) too high. In rev-vdW-DF2, 29 differences between them of over 0.2 eV (0.87 on average) were 58% off, and 86% had the right sign. So rev-vdW-DF2 missed our pass mark (0.2 eV and 25%, with differences under 50% off and 85% right in sign). RPBE met it. Trends between faces are barely tested. No measured case had a halogen, a precursor or a large ligand, or was on Mo or a silicide. In all 26 whole reactions that were checked against tabulated enthalpies (of metal halides, carbonyls and RuO₄), all four methods put the way from the gaseous precursor to the film too far uphill, by a mean 1.6 to 1.9 eV a molecule (47% to 57% of the mean size). Their spread doesn't show this error, and how it's shared among the steps is unknown."], "members": [{"member": "Al₃Ti(110)", "note": "On the lowest proposed path DFT couldn't converge this step's saddle, so the barrier is only an estimate, which may be too high or too low. Further bonds part past its top. Ti(CH3)Cl2* has a moment in r²SCAN+rVV10 that differs from rev-vdW-DF2's by over 2 μB, so that energy may include the slab's own magnetism. The top had the program's warning on its electronic state: unconfirmed state.", "r²SCAN+rVV10": 1.5, "optB88-vdW": 1.33, "RPBE": 1.39}, {"member": "γ-TiAl(110)", "note": "On the lowest proposed path DFT couldn't converge this step's saddle, so the barrier is only an estimate, which may be too high or too low. Further bonds part past its top. Ti(CH3)Cl2* has a moment, but r²SCAN+rVV10 would make the whole slab a magnet. So that method ran without spin, and its energy includes rev-vdW-DF2's change with spin, of -0.01 eV. Ti(CH3)Cl2* has a moment in RPBE that differs from rev-vdW-DF2's by over 2 μB, so that energy may include the slab's own magnetism. ", "r²SCAN+rVV10": 1.35, "optB88-vdW": 1.27, "RPBE": 1.67}]}]}